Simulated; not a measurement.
{"formula": "V14WFe", "space_group": "Cmmm", "property": "relaxed structure and formation energy", "method": {"name": "r²SCAN", "program": "dft", "known_error": "On magnetic metals in our tests, it missed measured formation enthalpies by 0.08 eV per atom and volumes by 2% on average. Its competing phases and elements may have used any of our builds. Put on one zero, their energies agreed within 0.13 meV per atom in nine of ten, but about one magnetic run in fifty ended in another state."}, "notes": ["A learned potential took the relaxation's first steps, and DFT finished it. No distortion of lower symmetry was looked for, except any that an order of spins or orbitals brings, so the crystal may be unstable against one.", "The values with spin–orbit coupling rest on a further run, with no atom moved and the spins started along c. All the others leave it out.", "The hull is built from a list of measured and predicted phases of these elements, in the same method. Most of those were relaxed by a learned potential and then loosely by DFT, which in a few left the potential's cell as it was.", "In our tests the cohesive energies of 22 transition metals missed by 0.4 eV per atom on average, and a compound carries its elements' errors in proportion.", "The states at the Fermi level are averaged over about 0.1 eV.", "A label such as V1 counts that element's sites, in the structure's order.", "The formation energy is relative to bcc V, bcc W and ferromagnetic bcc Fe.", "Our list of phases has no other structure of this formula, so none was compared.", "r²SCAN puts the magnetic metals Cr, Fe and Co too low in energy beside many of their compounds, so one that has been made can seem unstable, most of all where that element is among its competing phases. In our tests, the formation energies of CoSb, Co₂P, Zr₂Co, HfCo₂, FeGe, FeSi and Cr₃Si lay about 0.1 to 0.2 eV per atom above measured ones, but those of Pt's alloys with Cr or Fe (CrPt₃, FePt, FePt₃ and Fe₃Pt) lay about as far below.", "r²SCAN can give a metal moments that are too large, or that the real one lacks, and can choose the wrong order."], "values": {"formation_energy_eV_per_atom": -0.023, "energy_above_hull_meV_per_atom": 17, "cohesive_energy_eV_per_atom": 4.9, "band_gap_eV": 0.0, "states_at_fermi_level_per_eV_per_atom": 1.25, "unenhanced_sommerfeld_coefficient_mJ_per_K2_per_mol_of_atoms": 2.94, "density_g_per_cm3": 7.45, "volume_Å3_per_atom": 13.27, "magnetic_order": "ferrimagnetic", "kind_of_order_is_decided_in_this_method": true, "net_moment_μB_per_formula_unit": 2.06, "formation_energy_with_spin_orbit_eV_per_atom": -0.021, "band_gap_with_spin_orbit_eV": 0.0, "states_at_fermi_level_with_spin_orbit_per_eV_per_atom": 1.24, "dimensions_of_bonding": 3, "is_polar": false, "nearest_neighbours_Å": {"V–V": 2.54, "V–Fe": 2.56, "V–W": 2.58}, "neighbours": {"V1, V2 and V3": "14 V (8 at 2.54 to 2.59 and 6 at 2.95 to 2.99 Å)", "V4": "2 W at 2.59 Å, 2 Fe at 2.59 Å and 10 V (4 at 2.61 and 6 at 2.98 Å)", "V5": "12 V (8 at 2.54 to 2.61 and 4 at 2.95 to 2.98 Å), 1 W at 3.01 Å and 1 Fe at 3.02 Å", "V6": "1 Fe at 2.56 Å, 12 V (6 at 2.57 to 2.60 and 6 at 2.95 to 3.02 Å) and 1 W at 2.58 Å", "W": "12 V (4 at 2.58, 4 at 2.59 and 4 at 3.01 Å) and 2 Fe at 2.98 Å", "Fe": "12 V (4 at 2.56, 4 at 2.59 and 4 at 3.02 Å) and 2 W at 2.98 Å"}, "lowest_mixture_of_other_formulas": [{"formula": "V13W", "space_group": "P2/m", "share_of_atoms": 0.438, "formation_energy_eV_per_atom": -0.022, "structure_is_from": "our own calculations"}, {"formula": "V9W", "space_group": "P2_1/m", "share_of_atoms": 0.312, "formation_energy_eV_per_atom": -0.027, "structure_is_by_analogy": true}, {"formula": "V3Fe", "space_group": "P4/mmm", "share_of_atoms": 0.25, "formation_energy_eV_per_atom": -0.085, "structure_is_by_analogy": true}], "energy_above_that_mixture_meV_per_atom": 17}, "structure": {"cell": {"a": 5.965, "b": 8.486, "c": 8.391}, "sites": [["V", "2a", 0, 0, 0], ["V", "2b", 0.5, 0, 0], ["V", "4e", 0.25, 0.25, 0], ["V", "4f", 0.25, 0.25, 0.5], ["V", "8n", 0, 0.2504, 0.245], ["V", "8o", 0.2469, 0, 0.2503], ["W", "2c", 0.5, 0, 0.5], ["Fe", "2d", 0, 0, 0.5]], "relaxed_in": "r²SCAN", "before_relaxation": {"source": "a calculated one from the Alexandria database", "space_group": "Cmmm", "cell": {"a": 5.982, "b": 8.468, "c": 8.439}, "sites": [["V", "2a", 0, 0, 0], ["V", "2b", 0.5, 0, 0], ["V", "4e", 0.25, 0.25, 0], ["V", "4f", 0.25, 0.25, 0.5], ["V", "8n", 0, 0.2501, 0.2459], ["V", "8o", 0.2459, 0, 0.2521], ["W", "2c", 0.5, 0, 0.5], ["Fe", "2d", 0, 0, 0.5]]}}, "run_times": {"relaxation_and_ground_state": ["The learned potential PET-OMat, first guess at the structure, which DFT may not use (16 atoms): 8 s on 4 vCPUs (AMD EPYC).", "r²SCAN single point (16 atoms, 48 k-points, spin-polarised): 3.3 min on 4 vCPUs (AMD EPYC).", "r²SCAN single point (16 atoms, 240 k-points, spin-polarised, light settings): 3.4 min on 16 vCPUs (AMD EPYC).", "r²SCAN relaxation, 2 runs (16 atoms, spin-polarised): 37 s (240 k-points, 7 steps) and 78 s (968 k-points, 5 steps) on 16 vCPUs (AMD EPYC).", "r²SCAN single point (16 atoms, 240 k-points, light settings): 16 s on 4 vCPUs (AMD EPYC).", "r²SCAN single point, 21 runs (16 atoms, spin-polarised): from 13 s (240 k-points, light settings) to 48 s (968 k-points) on 16 vCPUs (AMD EPYC), summing to 6.5 min.", "r²SCAN single point with band energies (16 atoms, 968 k-points, bands at 202 k-points, spin-polarised): 76 s on 16 vCPUs (AMD EPYC).", "r²SCAN single point with density of states (16 atoms, 108 k-points, 864-point k-mesh for the density of states, spin-polarised): 22 s on 16 vCPUs (AMD EPYC).", "r²SCAN+SOC single point with density of states (16 atoms, 108 k-points, 864-point k-mesh for the density of states): 98 s on 16 vCPUs (AMD EPYC).", "Together these used 4.3 vCPU-hours."]}}